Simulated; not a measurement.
{"formula": "LiTlPu2S4", "space_group": "Cmcm", "property": "band gap", "method": {"name": "HSE06, without phonons or spin–orbit coupling", "program": "dft", "known_error": "We have no test on such magnets, and in our tests on four magnetic dioxides of actinides HSE06 missed the measured gap by 0.3 eV on average."}, "notes": ["Whether the gap is direct is judged in the zone of the magnetic cell, which is twice as large as the crystal's primitive cell and folds its bands.", "Spin–orbit coupling, which is left out, splits a partly filled f shell, and may change this gap markedly.", "The remaining notes are on the crystal's structure and ground state.", "A partly filled 5f shell has several states in r²SCAN, and a calculation can end in one that is up to 0.1 eV per atom above the lowest, with another gap and another ranking of the magnetic orders.", "r²SCAN puts the filled 5f levels of plutonium too high and the empty ones too low, so the real gap may be much wider than r²SCAN's.", "r²SCAN can choose the wrong magnetic order, or give one to a crystal that really has none."], "caution": "The crystal's structure or ground state is in some doubt; see the notes after the results.", "structure": {"cell": {"a": 4.106, "b": 13.793, "c": 14.112}, "sites": [["Li", "4c", 0, 0.1676, 0.25], ["Tl", "4c", 0, 0.8979, 0.25], ["Pu", "8f", 0, 0.3682, 0.5587], ["S", "4a", 0, 0, 0], ["S", "4c", 0, 0.5738, 0.25], ["S", "8f", 0, 0.2577, 0.1073]], "relaxed_in": "r²SCAN", "starting_structure": "a calculated one from the Alexandria database"}, "values": {"band_gap_eV": 1.95, "gap_type": "direct", "least_direct_gap_eV": 1.95, "band_gap_with_spin_orbit_eV": null}, "ground_state": {"method": "r²SCAN", "program": "dft", "energy_above_hull_meV_per_atom": 16, "band_gap_eV": 0.67, "band_gap_with_spin_orbit_eV": 0.53, "magnetic_order": "antiferromagnetic"}, "notes_on_the_results": {"notes": ["HSE06 with spin–orbit coupling isn't set up here for magnets. The change that the coupling makes in r²SCAN would leave a gap of 1.81 eV, but what it does to this partly filled shell there needn't hold in HSE06.", "The remaining notes are on the crystal's structure and ground state.", "The ground state's moments on plutonium are the spins alone, without the orbital moments that spin–orbit coupling brings. The real moments on plutonium, and their order, may be quite different, or they may vanish.", "The ground state's band edges weren't searched for again with spin–orbit coupling, so its gap with that may be too wide."]}, "run_times": {"this_property": ["HSE06 single point with band energies, 2 runs (32 atoms, 10 k-points, bands at 7 k-points, spin-polarised): 18 to 20 min each on 32 vCPUs (Intel Xeon).", "PBEsol+U single point, 2 runs (32 atoms, 4 k-points, spin-polarised): 32 to 40 s each on 4 vCPUs.", "PBEsol+U search for the lowest filling of the orbitals (32 atoms, 4 k-points, spin-polarised, light settings): 12 min on 4 vCPUs (AMD EPYC).", "Together these used 21 vCPU-hours."]}}